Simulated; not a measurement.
{"formula": "AgInO2", "space_group": "P6_3/mmc", "property": "spin–orbit splittings at the band edges", "method": {"name": "r²SCAN with spin–orbit coupling", "program": "dft", "known_error": "In our tests on 11 semiconductors with no atom heavier than tellurium, r²SCAN's split-off energies were typically 5% under the measured ones (in Carrier and Wei, arXiv:cond-mat/0403409), while its gaps are usually too narrow, and its spin splittings have had only one test against measurement (Sakano et al., arXiv:1205.3005)."}, "notes": ["The bands, and so the gap, were made self-consistent with spin–orbit coupling, with no atom moved.", "The crystal has an inversion, which with time reversal keeps every level twofold, so no band's spins are split.", "The remaining notes are on the crystal's structure and ground state.", "r²SCAN puts Cu's and Ag's filled d levels too high, so such a compound's gap is typically 0.8 to 1.5 eV too narrow, and can close."], "values": {"r²SCAN_gap_without_the_coupling_eV": 0.75, "r²SCAN_gap_with_the_coupling_eV": 0.74, "valence_top_at": "M", "conduction_bottom_at": "Γ", "valence_spin_splitting_meV": 0, "valence_spin_splitting_coefficient_α_eV_Å": 0, "conduction_spin_splitting_meV": 0, "conduction_spin_splitting_coefficient_α_eV_Å": 0}, "measured": ["Measured on AgInO2 (R-3m): band gap 2.0 eV.", "Measured on InAgO2 (3-layer polytype, R-3m): band gap 2.1 eV (powder, diffuse reflectance).", "Measured on AgInO2 (R-3m): optical gap 1.9 eV (optical onset)."], "structure": {"cell": {"a": 3.284, "c": 12.634}, "sites": [["Ag", "2c", "1/3", "2/3", 0.25], ["In", "2a", 0, 0, 0], ["O", "4f", "1/3", "2/3", 0.085]], "relaxed_in": "r²SCAN", "starting_structure": "a calculated one from the Open Quantum Materials Database"}, "ground_state": {"method": "r²SCAN", "program": "dft", "energy_above_hull_meV_per_atom": 0, "magnetic_order": "none"}, "notes_on_the_results": {"notes": ["Without the coupling, neither edge is a threefold level that lies clear of the other bands, so no split-off energy is given."]}, "run_times": {"this_property": ["r²SCAN+SOC single point with band energies (8 atoms, 192 k-points, with a search for the band edges): 44 s on 16 vCPUs (AMD EPYC)."]}}